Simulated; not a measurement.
{"subject": "3C-SiC with Te on 3.12% of the Si sites (1.5×10²¹ cm⁻³)", "series": ["Dopants on 3.12% of the Si sites of 3C-SiC (1.5×10²¹ cm⁻³)", "Te on Si in 3C-SiC"], "host": {"name": "3C-SiC", "space_group": "F-43m", "conventional_vectors_ang": {"a": [4.357, 0.0, 0.0], "b": [0.0, 0.0, 4.357], "c": [0.0, -4.357, 0.0]}, "about": "Its lattice was relaxed beforehand in our DFT code, with r²SCAN.", "conduction_edge_at": "X", "valence_edge_at": "Γ"}, "cell": {"about": "One neutral dopant in a periodic cell with the undoped lattice, so the dopants form an ordered array, all of them substitutional, with no pairs, clusters or compensating defects. It doesn't show whether so much can be dissolved, or how much of it would be active in a real sample. In particular, one neutral dopant can't form a negative DX centre by taking another's electron.", "formula": "Si31C32Te", "nearest_dopants_apart_ang": 8.7, "vectors_ang": [[8.713, 0.0, 0.0], [0.0, 8.713, 0.0], [0.0, 0.0, 8.713]]}, "structure": {"method": "r²SCAN in VASP 6.6.1 (our patched build), on a k-mesh of 3×3×3, through Γ, with our own optimiser. PBEsol first relaxed 6 starts with no symmetry in a cell of 64 atoms: the dopant on its site, with its neighbours moved out or in, with a bond broken in either of two ways, and shaken. r²SCAN then relaxed the lowest few there, each with the symmetry that it nearly had, and the best once more with no symmetry and a bond stretched. A form with less symmetry is taken only if it's lower by about 0.03 eV. In r²SCAN, a dopant whose valence differs from the replaced atom's began with a moment, and unless one is given lost it, or was lower without it. A hybrid's own relaxation, which wasn't run, might trap a carrier that this leaves free.", "known_error": "The search can miss a lower form for a dopant with two or more spare electrons. ", "site": "Si site, beside 4 C", "point_group": "-43m", "keeps_the_site's_symmetry": true, "dopant's_move_ang": 0.0, "bonds_ang": ["C 2.053", "C 2.053", "C 2.053", "C 2.053"], "the_replaced_atom's_bonds_ang": ["C 1.887", "C 1.887", "C 1.887", "C 1.887"], "atoms_near_the_dopant_ang": ["Te 0.000 0.000 0.000", "C 1.185 -1.185 -1.185", "C 1.185 1.185 1.185", "C -1.185 -1.185 1.185", "C -1.185 1.185 -1.185", "Si -0.018 2.224 2.224", "Si 0.018 2.224 -2.224", "Si 0.018 -2.224 2.224", "Si -0.018 -2.224 -2.224", "Si 2.224 -0.018 2.224", "Si 2.224 0.018 -2.224", "Si 2.224 2.224 -0.018", "Si 2.224 -2.224 0.018", "Si -2.224 0.018 2.224", "Si -2.224 -0.018 -2.224", "Si -2.224 2.224 0.018", "Si -2.224 -2.224 -0.018", "C 1.089 -1.089 3.270", "C 1.089 1.089 -3.270", "C 1.089 3.270 -1.089", "C 1.089 -3.270 1.089", "C 3.270 -1.089 1.089", "C 3.270 1.089 -1.089", "C -3.270 -1.089 -1.089", "C -3.270 1.089 1.089", "C -1.089 -1.089 -3.270", "C -1.089 1.089 3.270", "C -1.089 3.270 1.089", "C -1.089 -3.270 -1.089"], "other_forms": [{"energy_over_it_eV": -0.01, "site": "Si site, beside 4 C", "point_group": "3m", "keeps_the_site's_symmetry": false, "dopant's_move_ang": 0.19, "bonds_ang": ["C 2.066", "C 2.066", "C 2.066", "C 2.136"], "moment_bohr_magnetons": 0.67}], "notes": ["Another site or form lies close, and the other methods might prefer it."]}, "lattice_strain": {"method": "r²SCAN in VASP 6.6.1 (our patched build): the doped cell's stress, less the undoped cell's and corrected for the plane waves' cutoff and the forces left on its atoms, over the host's stiffness. This is the strain that would free the cell, to first order, averaged over the dopant's orientations. It includes the free carriers' own effect. The bands below are at the undoped lattice, and the gap's further change is the undoped host's under this strain, in r²SCAN.", "known_error": "Against measured lattices, for 17 dopants in Si, Ge, diamond, GaAs, GaSb and two oxides, the median error in the strain over the dopants' density was 0.25 Å³, or 9%, with every sign right, which passed our check. In those oxides, Nb's in SrTiO₃ was 1% too large, and Sn's in In₂O₃ 37% too small. It has no layered host.", "mean_linear_strain_percent": 0.417, "linear_strain_over_the_dopants'_density_ang3": 2.76, "gap's_further_change_eV": 0.008}, "bands": {"method": "Each method is a self-consistent run in VASP 6.6.1 (our patched build) on the structure above, with a Gaussian smearing of 0.08 eV and no spin–orbit coupling. Our own script unfolds its orbitals by projecting them on the host's Bloch states. A doped cell's band edge is where most of the weight of the host's edge state has gone, so the dopant's own states may lie in the gap beyond it. Where the dopant splits degenerate states, an edge or valley is the mean of those that fold onto one k-point of the cell. Changes are from the same cell with no dopant, and an edge's own shift is against the mean potential at the cores of the host's atoms beyond the dopant's neighbours. A share on an atom is that of the weight within all the atoms' spheres. Carriers count as free where over half of their orbital (or 35%, if that gives a whole number of them) lies on the host's few states nearest the edge, or nearly all on its nearest dozen, and the edge itself holds some. Two filled orbitals that share one such state evenly count as one. The plane waves reach 430 eV, with the PAW files C_GW, Si_GW and Te_GW. The undoped host's Fermi surface for that many carriers comes from fine k-meshes of its primitive cell, in the same method, at 0 K, and gives the rigid bands' values. The unfolded band's shift and slope at 2 pairs of k-points then give the values with the dopant, and those with the same carriers in a uniform background in its place. Those points lie away from the array's Bragg planes, on HSE06's surface for the nearest of 0.5, 1, 2 or 3 carriers in the cell. An ordered array also slows an orbital just by mixing in the host's states that it folds nearby, as a random alloy wouldn't. So the slope is divided by that which the same mixture of up to 14 of the nearest would have in the rigid bands. The Fermi level and the edges keep the array's repulsion between those states, except among nearly level ones, whose mean is taken. The optical mass is ne²/ε₀ωp², with ωp unscreened, so a measured plasma edge lies lower by about √ε∞. It has no enhancement by phonons. None of these functionals has the carriers' dynamical screening, which narrows a real doped crystal's gap, and only the hybrid has part of their exchange. Levels are from the doped cell's valence edge, and their ranges are over the k-points that were run. The dopant's own are the states with over a quarter of their weight on it, within the energies that were looked at.", "known_error": "The masses missed our check against measured plasma energies: for 10 pairs of host and dopant, HSE06's median error was 32%, and the meta-GGAs' 19 to 34%. In HSE06, Mo in In₂O₃ got no mass, and counts as a miss. P in Ge was within 1%, Sn in In₂O₃ about 10% too light, C in GaAs 45% too heavy, and Nb in SrTiO₃ 65% too light. Two labs' masses for Al in ZnO themselves differ by a factor of 1.8. The rise of the absorption edge, or of the Fermi level over the valence edge, missed our check: for 10 donors in oxides and GaN, HSE06's was always above the measured one, by a median of 0.24 eV, or 82%, and the meta-GGAs' by 0.23 to 0.29 eV. It had the right order in 39 of the 41 pairs of one lab's samples that differ by over 0.05 eV. The gap's narrowing by carriers missed our check: for Si in β-Ga₂O₃ and Zn in GaAs, HSE06 gave only about 12% of that inferred from measurements, and the meta-GGAs about 5%. In our tests on F in ZnO and Al in Si, a cutoff of 620 eV with finer grids moved the meta-GGAs' change of gap, Fermi level and mass by at most 1%. For Al in 54 atoms of Si, a finer k-mesh moved HSE06's by 3%, 1% and under 1%. The array's shape matters. For 147 dopants in two shapes of cell, scaled to one concentration, r²SCAN's change of gap differed by a median of 0.012 eV (28% of it), and for one in ten by over 0.04 eV, or more than its own size. Between two shapes of cell, for 120 donors and acceptors in r²SCAN, the dopant's effect on the Fermi level differed by a median of 0.006 eV (2% of its depth), and for one in ten by over 0.04 eV (9%). Its effect on the mass differed by under 4% of the mass for nine in ten.", "HSE06, a screened hybrid": {"k_mesh": "2×2×2, shifted off Γ", "spin": "It was run without spin.", "outcome": "Each dopant gives 2 free electrons to the host's conduction band, or 3.0×10²¹ cm⁻³.", "undoped_gap_eV": 2.223, "gap_change_eV": -0.171, "conduction_edge": {"shift_eV": -0.279, "weight_kept_percent": 98, "on_the_dopant_percent": 12.0}, "valence_edge": {"shift_eV": -0.108, "weight_kept_percent": 99, "on_the_dopant_percent": 0.9}, "free_electrons": {"with_the_dopant": {"fermi_level_above_the_conduction_edge_eV": 0.951, "fermi_level_above_the_valence_edge_eV": 3.004, "optical_mass_in_electron_masses": 0.407, "unscreened_plasma_energy_eV": 3.2}, "undoped_in_a_uniform_background": {"gap_change_eV": -0.103, "fermi_level_above_the_conduction_edge_eV": 1.01, "optical_mass_in_electron_masses": 0.393, "unscreened_plasma_energy_eV": 3.26}, "undoped_with_rigid_bands": {"fermi_level_above_the_conduction_edge_eV": 0.983, "optical_mass_in_electron_masses": 0.402, "unscreened_plasma_energy_eV": 3.22, "states_at_the_fermi_level_per_eV_cm3": 5.4e+21}}, "band_at_the_fermi_surface": {"slope_over_the_undoped_band's": 0.99, "at_each_pair_of_k_points": [0.98, 0.99], "with_only_the_seven_nearest_put_down_to_the_array": 0.98, "with_the_array's_own_slowing": 0.91, "weight_kept_percent": 86, "on_the_dopant_percent": 17.0, "mostly_in_its_shell": "d", "on_the_replaced_atom_when_undoped_percent": 2.2}, "dopant's_own_levels": [{"shell": "s", "lies": "in the conduction band", "mean_eV": 4.41, "range_eV": [4.41, 4.41], "filled_percent": 0, "on_the_dopant_percent": 25}], "energies_looked_at_eV": [-1.2, 5.6]}, "r²SCAN, a meta-GGA": {"k_mesh": "6×6×6, shifted off Γ", "spin": "It was run without spin.", "outcome": "Each dopant gives 2 free electrons to the host's conduction band, or 3.0×10²¹ cm⁻³.", "undoped_gap_eV": 1.72, "gap_change_eV": -0.101, "conduction_edge": {"shift_eV": -0.21, "weight_kept_percent": 98, "on_the_dopant_percent": 12.0}, "valence_edge": {"shift_eV": -0.109, "weight_kept_percent": 99, "on_the_dopant_percent": 0.7}, "free_electrons": {"with_the_dopant": {"fermi_level_above_the_conduction_edge_eV": 0.902, "fermi_level_above_the_valence_edge_eV": 2.521, "optical_mass_in_electron_masses": 0.43, "unscreened_plasma_energy_eV": 3.11}, "undoped_in_a_uniform_background": {"gap_change_eV": -0.027, "fermi_level_above_the_conduction_edge_eV": 0.963, "optical_mass_in_electron_masses": 0.411, "unscreened_plasma_energy_eV": 3.18}, "undoped_with_rigid_bands": {"fermi_level_above_the_conduction_edge_eV": 0.96, "optical_mass_in_electron_masses": 0.412, "unscreened_plasma_energy_eV": 3.18, "states_at_the_fermi_level_per_eV_cm3": 5.6e+21}, "rigid_bands'_change_with_spin_orbit_coupling": {"fermi_level's_depth_eV": 0.0, "optical_mass_percent": 0}}, "band_at_the_fermi_surface": {"slope_over_the_undoped_band's": 0.96, "at_each_pair_of_k_points": [0.95, 0.97], "with_only_the_seven_nearest_put_down_to_the_array": 0.95, "with_the_array's_own_slowing": 0.88, "weight_kept_percent": 84, "on_the_dopant_percent": 18.0, "mostly_in_its_shell": "d", "on_the_replaced_atom_when_undoped_percent": 2.2}}, "TASK, a meta-GGA made for band gaps": {"k_mesh": "6×6×6, shifted off Γ", "spin": "It was run without spin.", "outcome": "Each dopant gives 2 free electrons to the host's conduction band, or 3.0×10²¹ cm⁻³.", "undoped_gap_eV": 1.99, "gap_change_eV": -0.16, "conduction_edge": {"shift_eV": -0.272, "weight_kept_percent": 98, "on_the_dopant_percent": 12.0}, "valence_edge": {"shift_eV": -0.112, "weight_kept_percent": 99, "on_the_dopant_percent": 0.8}, "free_electrons": {"with_the_dopant": {"fermi_level_above_the_conduction_edge_eV": 0.974, "fermi_level_above_the_valence_edge_eV": 2.803, "optical_mass_in_electron_masses": 0.4, "unscreened_plasma_energy_eV": 3.23}, "undoped_in_a_uniform_background": {"gap_change_eV": -0.087, "fermi_level_above_the_conduction_edge_eV": 1.041, "optical_mass_in_electron_masses": 0.381, "unscreened_plasma_energy_eV": 3.31}, "undoped_with_rigid_bands": {"fermi_level_above_the_conduction_edge_eV": 1.031, "optical_mass_in_electron_masses": 0.385, "unscreened_plasma_energy_eV": 3.29, "states_at_the_fermi_level_per_eV_cm3": 5.2e+21}}, "band_at_the_fermi_surface": {"slope_over_the_undoped_band's": 0.96, "at_each_pair_of_k_points": [0.95, 0.97], "with_only_the_seven_nearest_put_down_to_the_array": 0.95, "with_the_array's_own_slowing": 0.88, "weight_kept_percent": 85, "on_the_dopant_percent": 18.0, "mostly_in_its_shell": "d", "on_the_replaced_atom_when_undoped_percent": 2.2}, "dopant's_own_levels": [{"shell": "s", "lies": "in the conduction band", "mean_eV": 3.77, "range_eV": [3.62, 3.87], "filled_percent": 0, "on_the_dopant_percent": 28}], "energies_looked_at_eV": [-1.1, 5.3]}, "LAK, a meta-GGA made for gaps and bonding": {"k_mesh": "6×6×6, shifted off Γ", "spin": "It was run without spin.", "outcome": "Each dopant gives 2 free electrons to the host's conduction band, or 3.0×10²¹ cm⁻³.", "undoped_gap_eV": 2.134, "gap_change_eV": -0.182, "conduction_edge": {"shift_eV": -0.288, "weight_kept_percent": 97, "on_the_dopant_percent": 13.0}, "valence_edge": {"shift_eV": -0.106, "weight_kept_percent": 99, "on_the_dopant_percent": 0.8}, "free_electrons": {"with_the_dopant": {"fermi_level_above_the_conduction_edge_eV": 0.883, "fermi_level_above_the_valence_edge_eV": 2.834, "optical_mass_in_electron_masses": 0.434, "unscreened_plasma_energy_eV": 3.1}, "undoped_in_a_uniform_background": {"gap_change_eV": -0.103, "fermi_level_above_the_conduction_edge_eV": 0.952, "optical_mass_in_electron_masses": 0.413, "unscreened_plasma_energy_eV": 3.18}, "undoped_with_rigid_bands": {"fermi_level_above_the_conduction_edge_eV": 0.94, "optical_mass_in_electron_masses": 0.418, "unscreened_plasma_energy_eV": 3.16, "states_at_the_fermi_level_per_eV_cm3": 5.6e+21}}, "band_at_the_fermi_surface": {"slope_over_the_undoped_band's": 0.96, "at_each_pair_of_k_points": [0.95, 0.97], "with_only_the_seven_nearest_put_down_to_the_array": 0.95, "with_the_array's_own_slowing": 0.87, "weight_kept_percent": 82, "on_the_dopant_percent": 19.0, "mostly_in_its_shell": "d", "on_the_replaced_atom_when_undoped_percent": 2.3}, "dopant's_own_levels": [{"shell": "s", "lies": "in the conduction band", "mean_eV": 3.77, "range_eV": [3.64, 3.88], "filled_percent": 0, "on_the_dopant_percent": 28}], "energies_looked_at_eV": [-1.1, 5.5]}, "agreement": "The methods agree on the number of free carriers. At the undoped lattice the gap narrows in HSE06, r²SCAN, TASK and LAK. Against the rigid bands', the optical mass changes by no more than 8% in HSE06, r²SCAN, TASK and LAK."}, "run_times": ["PBEsol relaxation of a doped cell in VASP, 6 runs (64 atoms): 121 to 221 s each on 8 vCPUs (AMD EPYC).", "r²SCAN relaxation of a doped cell in VASP, 4 runs (64 atoms): 495 to 1,919 s each on 16 vCPUs (AMD EPYC, Intel Xeon).", "r²SCAN bands of the doped cell in VASP (64 atoms): 430 s on 16 vCPUs (AMD EPYC).", "r²SCAN stress of the doped cell in VASP (64 atoms): 673 s on 8 vCPUs (AMD EPYC).", "r²SCAN stress of the undoped cell in VASP (64 atoms): 583 s on 8 vCPUs (AMD EPYC).", "r²SCAN bands of the undoped cell in VASP (64 atoms): 491 s on 16 vCPUs (AMD EPYC).", "r²SCAN bands of the undoped cell with carriers in a uniform background in VASP (64 atoms): 293 s on 16 vCPUs (AMD EPYC).", "TASK bands of the doped cell in VASP (64 atoms): 363 s on 16 vCPUs (AMD EPYC).", "TASK bands of the undoped cell in VASP (64 atoms): 379 s on 16 vCPUs (AMD EPYC).", "TASK bands of the undoped cell with carriers in a uniform background in VASP (64 atoms): 262 s on 16 vCPUs (AMD EPYC).", "LAK bands of the doped cell in VASP (64 atoms): 282 s on 16 vCPUs (AMD EPYC).", "LAK bands of the undoped cell in VASP (64 atoms): 251 s on 16 vCPUs (AMD EPYC).", "LAK bands of the undoped cell with carriers in a uniform background in VASP (64 atoms): 448 s on 16 vCPUs (AMD EPYC).", "HSE06 bands of the doped cell in VASP (64 atoms): 588 s on 32 vCPUs (AMD EPYC).", "HSE06 bands of the undoped cell in VASP (64 atoms): 519 s on 32 vCPUs (Intel Xeon).", "HSE06 bands of the undoped cell with carriers in a uniform background in VASP (64 atoms): 746 s on 32 vCPUs (AMD EPYC)."]}